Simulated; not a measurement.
{"property": "core-level binding energies and their shifts (XPS)", "surface": "amorphous Al₂O₃ with 7.2 F per nm²", "species": "H2O2 (hydrogen peroxide), adsorbed whole. 1 of its O is bonded to 1 Al of the surface. It donates 1 hydrogen bond. Within the slab 1 Al–F bond opened.", "structure_from": "r²SCAN+rVV10 in our DFT code relaxed it, after a search with a learned potential. It's the lowest structure found in which the adsorbate stays whole, and its reactions, which may lead lower, weren't searched for. In that functional it lies at -1.35 eV from the clean slab and the free adsorbate.", "series": ["Core levels after adsorption of oxidants on amorphous Al₂O₃ with 7.2 F per nm², changing the oxidant"], "slab": "The slab was cut from a glass that the learned potential PET-MAD-S 1.6 quenched from the melt, and that r²SCAN+rVV10 relaxed to zero stress. Its lower part is held, and carries three split water molecules. That potential placed the water, and annealed the slab, and r²SCAN+rVV10 then chose among several forms. The top's F atoms took the places of the hydroxyls from four split water molecules. Here its cell has 36 Al, 55 O, 8 F and 8 H in all, on 1.11 nm², which makes 0.90 of the added species per nm². This is one patch of 1.1 nm² of one glass, whose sites differ from each other and from other patches'. The clean face is metastable, as a rearranged form of a slab of 103 atoms lies about 1.2 eV lower in r²SCAN+rVV10.", "definition": "A binding energy is the energy that takes one electron out of that atom's core shell, with the other electrons relaxed and the nuclei held, as in the main line of an X-ray photoelectron spectrum (XPS). It counts from the clean face's vacuum level, with the substrate's own lines held where they are on the clean face, as spectra are aligned in practice. A measured spectrum counts from the sample's Fermi level, and so lies several eV lower, so it's the distances between the lines here, the substrate's included, that compare with one. A shift is this line less the other, so that a positive one is a higher binding energy. Its initial-state part is the change in the depth of the shell's Kohn–Sham level without a hole, and its final-state part is the rest, which is negative where the hole is better screened. Satellites, multiplets and vibrations are left out.", "method": "Plane-wave PAW DFT in VASP 6.6.1, in r²SCAN, HSE06 and PBEsol, all on that one structure, with a cutoff of 450 eV, real-space projectors, Gaussian smearing of 0.05 eV, the Γ point, and the Coulomb kernel cut off across the vacuum. The PAW files are Al_GW, O, F and H. Each energy is the difference of two self-consistent total energies, with and without the hole (ΔSCF). The hole is spherical and has no spin, and the rest of the core is frozen. The runs have no spin. The electron leaves the slab. Our own classical correction turns the thin slab, with a hole in every cell, into a thick solid with one hole. It treats the hole as a charge in a layered dielectric (after Komsa and Pasquarello, Phys. Rev. Lett. 110, 095505, 2013), whose permittivity is the slab's own answer to a field in r²SCAN. With a hole the bands' fillings are held, with few or no empty bands, so VASP's warnings of too few bands and of their order are expected. The energy is minimised until a step gains under 3 meV, or for at most 16 steps (twice, if those still gain over 30), in PBEsol from the ground state's orbitals, and then in each other functional from the last one's. That aims at the state which grows out of the ground state, though where the hole pulls an empty level down, electrons can drift into it. Charges are Bader's, from critic2, and count the hole's own. They're only a rough guide to a shift, since a hole makes its atom's basin swell, and the border between two atoms of one element moves easily. So a species' gain of Bader electrons overstates what the hole draws from the slab, most of all where its atom is bonded to the surface. A bond here is a distance within about 0.4 Å of the sum of two covalent radii.", "scale": "The calculation gives only differences, so each functional is made to match one measured line of each element, which no shift depends on: O 1s at 539.9 eV in H2O gas (as given by Ozaki et al., 2016); Al 2p3/2 at 72.7 eV from the Fermi level in aluminium (as given by Preobrajenski et al., 2021), with HSE06 made to match r²SCAN on AlCl3 gas instead; F 1s at 694.31 eV in HF gas (as given by Beach, 1985). ", "known_errors": "Our lab check was on OH, water and small molecules on oxides, half of them on TiO₂. r²SCAN missed 14 measured shifts between two lines of one element in one sample by 0.30 eV on average, or 11% of their mean size (HSE06 by 0.31 eV and PBEsol by 0.29 eV), and by 1.1 at most, and had the right sign in 14 of the 14 of 0.2 eV or more. It missed 4 distances between lines of unlike elements by 0.34 eV on average, or 0.16% (HSE06 by 0.26 eV and PBEsol by 0.53 eV), and by 0.5 at most. That met our own marks. It had no case like this one, with such a species on this sort of substrate, so these values' errors may be larger. The scale of Al is set in a metallic crystal, and carries over to other materials less well. On such scales r²SCAN's binding energies of gases were off from measurements by -0.1 to +0.1 eV for Sn, -1.2 to -0.3 eV for Ti, -1.1 to -0.3 eV for Cr, +0.3 to +0.4 eV for Fe and +0.2 to +0.9 eV for Co (at most 0.3%), and no other element was tested. A distance between such a line and another element's has that error too, and shifts between like compounds should be surer. On the molecules by which we chose the PAW files, r²SCAN's shifts differed on average from those of all-electron PySCF, whose whole core relaxes, by 0.03 eV for O (2%; 8 molecules; 0.05 eV in the final-state part alone), 0.15 eV for Al (6%; 6 molecules; 0.09 eV in the final-state part alone) and 0.03 eV for F (3%; 8 molecules; 0.01 eV in the final-state part alone). In tests on a few insulators and semiconductors, a line moved by 0.03 eV on average and 0.16 at most with the holes twice as far apart, at the same coverage (21 holes, in PBEsol); by 0.03 eV on average and 0.10 at most with a thicker slab (9 holes, in PBEsol); by 0.01 eV on average and 0.08 at most with a finer k-mesh (15 holes, in PBEsol); by 0.03 eV on average and 0.13 at most with a cutoff of 600 eV and exact projectors (9 holes, in r²SCAN). Between our thin slabs of one compound, the distance of the substrate's own lines from each other varies by up to about 0.4 eV (0.7 in SrTiO₃). No shift of a surface species from a free molecule was checked against measurements, and such a one also has the error of the face's vacuum level. The lines are for this coverage, and include the field of the species in the other cells. In three PBEsol tests outside metals, a quarter of the coverage moved a line by 0.14 to 0.37 eV, or 14 to 27% of the species' change to the vacuum level. A line also depends on its structure: bonds 0.02 Å shorter moved one molecule's Hf 4f by 0.22 eV.", "substrate": {"about": "Its own lines are of a hole on one atom near the clean slab's middle, which is only 5 Å under its outermost atoms, moved by their initial-state shifts to the mean of that element's atoms there.", "binding_energy_eV": {"Al 2p3/2": {"r²SCAN": 81.18, "HSE06": 81.2, "PBEsol": 80.92}, "O 1s": {"r²SCAN": 537.72, "HSE06": 537.72, "PBEsol": 537.74}}, "standard_deviation_of_those_atoms'_levels_in_r²SCAN_eV": {"Al": 0.41, "O": 0.36}, "electronic_permittivity_in_the_slab's_middle_in_r²SCAN": 2.7, "change_of_the_vacuum_level_from_the_clean_face's_in_r²SCAN_eV": -0.31}, "lines": [{"line": "O 1s", "atom": "O1", "which_is": "O in H2O2, bonded to H and O, and to Al of the surface", "atoms_like_it_with_itself": 1, "bond_lengths_ang": {"H": [0.97], "O": [1.44], "surface Al": [1.95]}, "height_over_the_clean_face's_outermost_heavy_atom_ang": 0.1, "rerun": "So r²SCAN and HSE06 were run again from r²SCAN's own ground state, which stops sooner, with less of that transfer, and those are the values here. Where a transfer is real, the first value may be the better one. PBEsol's correction for the images takes the new dipole too. At first r²SCAN gave 542.14 eV.", "doubt": "Its energy was slow to settle, probably as electrons drifted into a level that the hole pulls down. So every functional's value may include some or all of that transfer, and a measured line may be split, or lie higher. ", "binding_energy_eV": {"r²SCAN": 542.34, "HSE06": 542.37, "PBEsol": 542.31}, "shifts": [{"from": "the substrate's own line", "eV": {"r²SCAN": 4.62, "HSE06": 4.65, "PBEsol": 4.57}, "initial-state_part_in_r²SCAN_eV": 3.38, "final-state_part_in_r²SCAN_eV": 1.24}, {"from": "free H2O2's O bonded to H and O", "eV": {"r²SCAN": 1.47, "HSE06": 1.47, "PBEsol": 1.34}, "initial-state_part_in_r²SCAN_eV": 2.79, "final-state_part_in_r²SCAN_eV": -1.32}], "in_r²SCAN": {"bader_charge_without_and_with_the_hole_e": [-0.77, null], "species'_gain_of_bader_electrons_with_the_hole": 0.14, "correction_for_the_hole's_images_already_included_eV": 3.02}}, {"line": "O 1s", "atom": "O2", "which_is": "O in H2O2, bonded to H and O", "atoms_like_it_with_itself": 1, "bond_lengths_ang": {"H": [0.99], "O": [1.44]}, "hydrogen_bonds": ["donated to F, 1.70 Å from the H"], "height_over_the_clean_face's_outermost_heavy_atom_ang": 0.8, "rerun": "So r²SCAN and HSE06 were run again from r²SCAN's own ground state, which stops sooner, with less of that transfer, and those are the values here. Where a transfer is real, the first value may be the better one. PBEsol's correction for the images takes the new dipole too. At first r²SCAN gave 540.70 eV.", "doubt": "Its energy was slow to settle, probably as electrons drifted into a level that the hole pulls down. So every functional's value may include some or all of that transfer, and a measured line may be split, or lie higher. ", "binding_energy_eV": {"r²SCAN": 541.16, "HSE06": 541.32, "PBEsol": 541.0}, "shifts": [{"from": "the substrate's own line", "eV": {"r²SCAN": 3.44, "HSE06": 3.61, "PBEsol": 3.26}, "initial-state_part_in_r²SCAN_eV": 2.19, "final-state_part_in_r²SCAN_eV": 1.25}, {"from": "free H2O2's O bonded to H and O", "eV": {"r²SCAN": 0.28, "HSE06": 0.43, "PBEsol": 0.03}, "initial-state_part_in_r²SCAN_eV": 1.6, "final-state_part_in_r²SCAN_eV": -1.32}], "in_r²SCAN": {"bader_charge_without_and_with_the_hole_e": [-0.56, -0.29], "species'_gain_of_bader_electrons_with_the_hole": 0.24, "correction_for_the_hole's_images_already_included_eV": 3.0}}, {"line": "Al 2p3/2", "atom": "Al3", "which_is": "surface Al bonded to 4 O and F, and to O of the species", "atoms_like_it_with_itself": 1, "bond_lengths_ang": {"O": [1.82, 1.87, 1.92, 2.08], "F": [1.83], "species O": [1.95]}, "height_over_the_clean_face's_outermost_heavy_atom_ang": -1.8, "binding_energy_eV": {"r²SCAN": 81.88, "HSE06": 81.88, "PBEsol": 81.56}, "shifts": [{"from": "the substrate's own line", "eV": {"r²SCAN": 0.7, "HSE06": 0.68, "PBEsol": 0.64}, "initial-state_part_in_r²SCAN_eV": 0.49, "final-state_part_in_r²SCAN_eV": 0.21}], "in_r²SCAN": {"bader_charge_without_and_with_the_hole_e": [2.53, 2.99], "correction_for_the_hole's_images_already_included_eV": 2.7}}, {"line": "F 1s", "atom": "F4", "which_is": "surface F bonded to Al", "atoms_like_it_with_itself": 1, "bond_lengths_ang": {"Al": [1.68]}, "hydrogen_bonds": ["accepted from O, 1.70 Å from the H"], "height_over_the_clean_face's_outermost_heavy_atom_ang": 0.3, "binding_energy_eV": {"r²SCAN": 691.82, "HSE06": 691.76, "PBEsol": 691.77}, "in_r²SCAN": {"bader_charge_without_and_with_the_hole_e": [-0.85, -0.01], "correction_for_the_hole's_images_already_included_eV": 2.98}}, {"line": "Al 2p3/2", "atom": "Al5", "which_is": "surface Al bonded to F and 3 O", "atoms_like_it_with_itself": 1, "bond_lengths_ang": {"F": [1.65], "O": [1.76, 1.85, 1.86]}, "height_over_the_clean_face's_outermost_heavy_atom_ang": -1.6, "binding_energy_eV": {"r²SCAN": 81.07, "HSE06": 81.09, "PBEsol": 80.82}, "shifts": [{"from": "the substrate's own line", "eV": {"r²SCAN": -0.11, "HSE06": -0.1, "PBEsol": -0.1}, "initial-state_part_in_r²SCAN_eV": -0.57, "final-state_part_in_r²SCAN_eV": 0.46}], "in_r²SCAN": {"bader_charge_without_and_with_the_hole_e": [2.5, 2.96], "correction_for_the_hole's_images_already_included_eV": 2.71}}], "agreement_of_the_functionals": {"shifts_whose_sign_they_agree_on": 5, "shifts_whose_sign_they_disagree_on": 0, "other_shifts_within_0.1_eV_of_zero_in_one_or_more": 1, "their_mean_span": "0.17 eV, or 10% of the shifts' mean size"}, "clean_face's_top_atoms'_binding_energies_in_r²SCAN_eV": ["F bonded to 2 Al, 0.0 Å deep: 692.31", "F bonded to 2 Al, 1.3 Å deep: 693.33", "Al bonded to 2 F and 2 O, 1.0 Å deep: 81.18", "Al bonded to 2 F and 2 O, 2.4 Å deep: 81.94", "O bonded to 3 Al, 2.1 Å deep: 537.58", "O bonded to 3 Al, 2.3 Å deep: 538.76", "F bonded to Al, 0.5 Å deep: 690.53", "F bonded to Al, 1.5 Å deep: 691.86", "Al bonded to 2 F and 3 O, 1.5 Å deep: 81.08", "Al bonded to F and 4 O, 2.0 Å deep: 82.10", "Al bonded to 4 O and 2 F, 2.7 Å deep: 81.97", "Al bonded to 4 O, 2.9 Å deep: 80.53", "Al bonded to 4 O, 2.7 Å deep: 81.53"], "structure": {"about": "In Å, with z along the outward normal. The atoms with lines are numbered, and the rest of the species and the slab's nearest atoms follow.", "cell_ang": [[10.363, 0.0, 0.0], [-0.074, 10.699, 0.0], [0.0, 0.0, 22.0]], "atoms": ["O1 0.00 0.00 0.00", "O2 -0.56 -1.15 0.65", "Al3 0.36 0.03 -1.92", "F4 1.18 -3.15 0.20", "Al5 0.63 -5.27 -1.75", "H 0.60 0.39 0.65", "H 0.09 -1.87 0.45", "F 0.96 -6.09 -0.36", "Al 2.21 -2.89 -1.11", "O -0.44 -3.93 -2.14", "O -1.12 -0.97 -2.27", "F 1.70 1.16 -1.40", "O -0.61 -6.33 -2.62", "O 2.22 -4.40 -2.18", "O 1.46 -1.49 -1.91", "O -0.82 1.44 -2.45", "O 1.31 0.34 -3.75", "Al -1.56 -4.90 -3.32", "Al -2.17 0.32 -2.88", "F 3.80 -2.63 -0.72", "Al 2.25 -1.30 -3.58", "Al 2.67 1.37 -2.92", "Al -0.63 -2.45 -3.04", "O 1.61 -7.75 -3.30", "Al -0.18 -7.85 -3.33", "O -0.28 -5.03 -4.79", "O 0.75 -2.35 -4.16", "O 3.62 -0.15 -2.80", "Al 3.52 -4.37 -3.50"]}, "run_times": ["the ground state of a slab in VASP, in PBEsol and then r²SCAN and then HSE06, with its answer to a field (107 atoms): 682 s on 16 vCPUs (AMD EPYC).", "a core hole of a slab in VASP, in PBEsol and then r²SCAN and then HSE06, 5 runs (107 atoms): 367 to 743 s each on 16 vCPUs (AMD EPYC, Intel Xeon).", "a core hole of a slab in VASP, in r²SCAN and then HSE06, 2 runs (107 atoms): 474 to 500 s each on 16 vCPUs (AMD EPYC, Intel Xeon)."]}